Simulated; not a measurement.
{"formula": "Sc3TaPd12", "space_group": "P4/mmm", "property": "relaxed structure and formation energy", "method": {"name": "r²SCAN", "program": "dft", "known_error": "On alloys and other crystals with few anions or none in our tests, it missed measured formation enthalpies by 0.05 eV per atom and volumes by 1.5% on average. Its competing phases and elements may have used any of our builds. Put on one zero, their energies agreed within 0.13 meV per atom in nine of ten, but about one magnetic run in fifty ended in another state."}, "notes": ["A learned potential took the relaxation's first steps, and DFT finished it. No distortion of lower symmetry was looked for, except any that an order of spins or orbitals brings, so the crystal may be unstable against one.", "The values with spin–orbit coupling rest on a further run, with no atom moved. All the others leave it out.", "The hull is built from a list of measured and predicted phases of these elements, in the same method. Most of those were relaxed by a learned potential and then loosely by DFT, which in a few left the potential's cell as it was.", "In our tests the cohesive energies of 22 transition metals missed by 0.4 eV per atom on average, and a compound carries its elements' errors in proportion.", "The states at the Fermi level are averaged over about 0.1 eV.", "A label such as Sc1 counts that element's sites, in the structure's order.", "The formation energy is relative to hcp Sc (ferromagnetic in r²SCAN, unlike the real metal; the moments lower that metal by about 40 meV per Sc atom), bcc Ta and fcc Pd (ferromagnetic in r²SCAN, unlike the real metal; the moments lower that metal by about 10 meV per Pd atom).", "Our list of phases has no other structure of this formula, so none was compared."], "values": {"formation_energy_eV_per_atom": -0.794, "energy_above_hull_meV_per_atom": 0, "cohesive_energy_eV_per_atom": 5.12, "band_gap_eV": 0.0, "states_at_fermi_level_per_eV_per_atom": 0.27, "unenhanced_sommerfeld_coefficient_mJ_per_K2_per_mol_of_atoms": 0.63, "density_g_per_cm3": 10.63, "volume_Å3_per_atom": 15.55, "magnetic_order": "none", "formation_energy_with_spin_orbit_eV_per_atom": -0.791, "band_gap_with_spin_orbit_eV": 0.0, "states_at_fermi_level_with_spin_orbit_per_eV_per_atom": 0.27, "dimensions_of_bonding": 3, "is_polar": false, "nearest_neighbours_Å": {"Pd–Pd": 2.74, "Ta–Pd": 2.74, "Sc–Pd": 2.75}, "neighbours": {"Sc1 and Sc2": "12 Pd at 2.75 to 2.91 Å [cuboctahedron]", "Ta": "12 Pd (8 at 2.74 and 4 at 2.80 Å) [cuboctahedron]", "Pd1, Pd3 and Pd4": "4 Sc at 2.75 to 2.82 Å and 8 Pd at 2.80 to 2.83 Å [cuboctahedron]", "Pd2": "8 Pd at 2.74 Å and 4 Ta at 2.80 Å [cuboctahedron]", "Pd5": "2 Ta at 2.74 Å, 8 Pd (2 at 2.74, 4 at 2.80 and 2 at 2.83 Å) and 2 Sc at 2.91 Å [cuboctahedron]"}, "shortest_distances_of_other_pairs_Å": {"Sc–Sc": 3.92, "Ta–Ta": 3.96}, "lowest_mixture_of_other_formulas": [{"formula": "Sc2TaPd9", "space_group": "P4/mmm", "share_of_atoms": 0.75, "formation_energy_eV_per_atom": -0.769, "structure_is_from": "Alexandria"}, {"formula": "ScPd3", "space_group": "Pm-3m", "share_of_atoms": 0.25, "formation_energy_eV_per_atom": -0.867, "structure_is_from": "the Materials Project"}], "energy_above_that_mixture_meV_per_atom": 0}, "structure": {"cell": {"a": 3.956, "c": 15.895}, "sites": [["Sc", "1a", 0, 0, 0], ["Sc", "2g", 0, 0, 0.2469], ["Ta", "1b", 0, 0, 0.5], ["Pd", "1c", 0.5, 0.5, 0], ["Pd", "1d", 0.5, 0.5, 0.5], ["Pd", "2h", 0.5, 0.5, 0.2538], ["Pd", "4i", 0, 0.5, 0.1265], ["Pd", "4i", 0, 0.5, 0.3807]], "relaxed_in": "r²SCAN", "before_relaxation": {"source": "a calculated one from the Alexandria database", "space_group": "P4/mmm", "cell": {"a": 3.999, "c": 15.975}, "sites": [["Sc", "1a", 0, 0, 0], ["Sc", "2g", 0, 0, 0.2466], ["Ta", "1b", 0, 0, 0.5], ["Pd", "1c", 0.5, 0.5, 0], ["Pd", "1d", 0.5, 0.5, 0.5], ["Pd", "2h", 0.5, 0.5, 0.2535], ["Pd", "4i", 0, 0.5, 0.1263], ["Pd", "4i", 0, 0.5, 0.3805]]}}, "notes_on_the_results": {"notes": ["The relaxed crystal is itself among the listed phases, one from Alexandria.", "No lower state came from starting with parallel spins."]}, "run_times": {"relaxation_and_ground_state": ["The learned potential PET-MAD, first guess at the structure, which DFT may not use (16 atoms): 18 s on 4 vCPUs (AMD EPYC).", "r²SCAN single point, 2 runs (16 atoms): 22 s (32 k-points, spin-polarised) and 26 s (243 k-points, light settings) on 4 vCPUs (Intel Xeon).", "r²SCAN single point, 3 runs (16 atoms): from 13 s (243 k-points, spin-polarised, light settings) to 19 s (864 k-points) on 16 vCPUs (Intel Xeon), summing to 46 s.", "r²SCAN relaxation (16 atoms, 196 k-points, 5 steps): 15 s on 16 vCPUs (Intel Xeon).", "r²SCAN single point with band energies (16 atoms, 196 k-points, bands at 111 k-points): 20 s on 16 vCPUs (Intel Xeon).", "r²SCAN single point with density of states (16 atoms, 98 k-points, 784-point k-mesh for the density of states): 8 s on 16 vCPUs (AMD EPYC).", "r²SCAN+SOC single point with density of states (16 atoms, 98 k-points, 784-point k-mesh for the density of states): 51 s on 16 vCPUs (Intel Xeon).", "Together these used 42 vCPU-minutes."]}}